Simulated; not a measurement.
{"formula": "NaTlMnCl4", "space_group": "P2_1/m", "property": "magnetic ordering temperature, exchange couplings and magnons", "method": {"name": "r²SCAN+U+rVV10 (U = 1.7 eV on Mn) fit to collinear orders' energies, with a classical Monte Carlo", "program": "The DFT code and UppASD 6.0.2", "known_error": "On oxides and fluorides with a U it was mostly too low, and came within a quarter of the measured ordering temperature for 7 of 9 in our first test but only 1 of 11 in a second, where it gave 0.1 to 2 times the measured one, and it was far too high for a ferromagnetic iodide."}, "notes": ["These values belong to the calculated collinear order, which may well not be the real one, and another order would have others.", "The couplings are from the energies of collinear orders, with the relaxed crystal held. 17 runs were made, in cells of up to 28 atoms. The k-meshes have 12 to 24 points.", "The model leaves out anisotropy, which can hold a collinear order against a small gain.", "The Curie–Weiss temperature is much rougher than an ordering temperature, and can have the wrong sign where couplings compete.", "A coupling's neighbours are the number of such pairs that an atom of its first site has, on average.", "With the same couplings, quantum spins S would have mean-field and Curie–Weiss temperatures (S + 1)/S times as large as these classical ones.", "With a U the couplings and magnons may still be too strong. Classical spins order too low, which can hide that in the temperature.", "The values leave out spin–orbit coupling.", "The remaining notes are on the crystal's structure and ground state.", "In our tests on five chlorides and bromides, the gap in r²SCAN with a U was up to 1.5 eV too narrow.", "With spin–orbit coupling a gap in r²SCAN+U+rVV10 is usually too narrow, so it needn't be nearer the real one than the gap without.", "r²SCAN+U+rVV10 can choose the wrong magnetic order, or give one to a crystal that really has none."], "caution": "Some of these results are doubtful; see the notes after them.", "values": {"neel_temperature_K": null, "mean_field_temperature_K": null, "curie_weiss_temperature_K": -6.8, "model_keeps_the_order": false, "magnon_bandwidth_meV": null, "mean_spins_with_what_they_induce_μB": {"Mn": 5.0}, "chief_couplings": [{"pair": "Mn–Mn", "distance_Å": 5.19, "neighbours": 2, "spins": "opposed", "J_meV": -0.51}, {"pair": "Mn–Mn", "distance_Å": 6.49, "neighbours": 2, "spins": "opposed", "J_meV": -0.01}, {"pair": "Mn–Mn", "distance_Å": 6.76, "neighbours": 2, "spins": "parallel", "J_meV": -0.08}, {"pair": "Mn–Mn", "distance_Å": 6.9, "neighbours": 2, "spins": "parallel", "J_meV": -0.23}, {"pair": "Mn–Mn", "distance_Å": 8.16, "neighbours": 2, "spins": "opposed", "J_meV": -0.03}, {"pair": "Mn–Mn", "distance_Å": 8.47, "neighbours": 2, "spins": "parallel", "J_meV": -0.02}]}, "structure": {"cell": {"a": 6.756, "b": 6.897, "c": 8.466, "beta": 107.4}, "sites": [["Na", "2e", 0.2168, 0.25, 0.0571], ["Tl", "2e", 0.236, 0.25, 0.5539], ["Mn", "2e", 0.7626, 0.25, 0.174], ["Cl", "2e", 0.5289, 0.25, 0.9068], ["Cl", "2e", 0.574, 0.25, 0.3661], ["Cl", "4f", -0.0071, 0.4942, 0.7813]], "relaxed_in": "r²SCAN+U+rVV10 (U = 1.7 eV on Mn)", "starting_structure": "a calculated one from the Alexandria database"}, "ground_state": {"method": "r²SCAN+U+rVV10", "program": "dft", "energy_above_hull_meV_per_atom": 85, "magnetic_order": "antiferromagnetic"}, "notes_on_the_results": {"notes": ["They are fitted to E = −Σ J e·e over pairs of unit vectors, so a positive J favours parallel spins. There are 7 couplings, out to 8.5 Å, which take in those of longer bonds. Of the couplings, 1 is too small to tell from none, and taken as none. The fit misses the energies by 0.02 meV per spin, where those energies span 1.3 meV per spin. One of the orders lies 0.15 meV per spin below the calculated order.", "All of one atom's couplings add up to: Mn +0.45 meV. In such a sum each counts as positive where it favours this order. In the model, parallel spins lie 1.1 meV per spin above this order, with the structure held.", "Cooled in UppASD, the model ends in a spiral or canted state, 0.23 meV per spin below this order. That gain is 50.5% of the cooled state's energy. In that state the Mn–Mn pairs at 5.19 Å that are opposed in this order have a mean cosine of −0.50, and the Mn–Mn pairs at 6.90 Å that are parallel in this order have a mean cosine of −0.50.", "In a classical Monte Carlo (UppASD) the cooled state orders at 1.1 K, against 3.5 K in mean field. Since that state isn't the collinear order that was calculated, neither of its temperatures is given as a value."]}, "run_times": {"this_property": ["r²SCAN+U+rVV10 single point, 2 runs (14 atoms, 24 k-points, spin-polarised): 15 to 26 s each on 4 vCPUs (Intel Xeon).", "r²SCAN+U+rVV10 single point, 15 runs (28 atoms, spin-polarised): from 6 s (18 k-points) to 22 s (12 k-points) on 16 vCPUs, summing to 3.4 min.", "UppASD, classical Heisenberg Monte Carlo temperature scan with the model's ground state (2 spins and 12 couplings per cell, supercells of some thousands of spins): 21 s on 16 vCPUs (Intel Xeon).", "Together these used 62 vCPU-minutes."]}}